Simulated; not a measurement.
{"series": "AlN with 12 Y on cation sites, in a cell of 48 formula units, stress-free", "what_changes": "the dopants' arrangement", "about": "These values are gathered from the members' own records, and the series may have further members that aren't given here. A pair of members is compared in the methods that have both. The methods disagree on it if two put it in opposite orders, each by more than any stated margin, and it's otherwise too close to tell if one is within that margin. Signs are counted likewise. A percentage is null where the mean size is within the margin. Agreement between methods doesn't show that they're right.", "quantities": [{"quantity": "the rock salt phase's energy over the wurtzite phase's, in meV per formula unit", "methods_and_checks": ["DFT, from structures that the learned potential PET-MAD proposed. Each semilocal functional has its own relaxations, and any other method is a single point on those of r²SCAN+rVV10. Rock salt's cations are always quasi-random. The nearest checks against measurements follow, for r²SCAN+rVV10. The dopant's share past which rock salt is lower than wurtzite, against where it first appears in films: 33% off on 4 values (mark 25%). This missed our marks. It's 49% against 35 to 40% in AlScN, 37% against 58% in ZnMgO, and 19% against 30% in AlCrN."], "members": [{"member": "in quasi-random arrangement 1", "r²SCAN+rVV10": 345.0, "r²SCAN": 381.5, "PBEsol": 255.5, "LDA": 249.3, "HSE06": 346.9}, {"member": "in quasi-random arrangement 2", "r²SCAN+rVV10": 369.2, "r²SCAN": 401.8, "PBEsol": 281.6, "LDA": 276.8, "HSE06": 371.5}, {"member": "in quasi-random arrangement 3", "r²SCAN+rVV10": 312.8, "r²SCAN": 347.4, "PBEsol": 228.3, "LDA": 221.7, "HSE06": 315.5}, {"member": "in quasi-random arrangement 4", "r²SCAN+rVV10": 339.5, "r²SCAN": 376.4, "PBEsol": 249.2, "LDA": 243.0, "HSE06": 341.2}, {"member": "filling adjacent basal planes in turn", "r²SCAN+rVV10": 161.4, "r²SCAN": 199.4, "PBEsol": 95.5, "LDA": 86.2, "HSE06": 159.2}, {"member": "confined to every second basal plane", "r²SCAN+rVV10": 242.2, "r²SCAN": 279.9, "PBEsol": 166.2, "LDA": 156.8, "HSE06": 245.2}, {"member": "filling whole columns along c", "r²SCAN+rVV10": 379.2, "r²SCAN": 415.2, "PBEsol": 285.4, "LDA": 280.7, "HSE06": 379.9}], "agreement": {"margin": 2.0, "all methods": {"on_each_member's_sign": {"agree": 7, "disagree": 0}, "on_each_pair's_order": {"agree": 21, "disagree": 0}}, "r²SCAN against r²SCAN+rVV10": {"on_each_member's_sign": {"agree": 7, "disagree": 0}, "on_each_pair's_order": {"agree": 21, "disagree": 0}, "mean_difference": 36.0, "mean_absolute_difference_as_percent_of_the_mean_size": 11.7, "mean_absolute_difference_in_changes_between_members_as_percent_of_their_mean_size": 2.5}, "PBEsol against r²SCAN+rVV10": {"on_each_member's_sign": {"agree": 7, "disagree": 0}, "on_each_pair's_order": {"agree": 21, "disagree": 0}, "mean_difference": -83.9, "mean_absolute_difference_as_percent_of_the_mean_size": 27.3, "mean_absolute_difference_in_changes_between_members_as_percent_of_their_mean_size": 12.5}, "LDA against r²SCAN+rVV10": {"on_each_member's_sign": {"agree": 7, "disagree": 0}, "on_each_pair's_order": {"agree": 21, "disagree": 0}, "mean_difference": -90.7, "mean_absolute_difference_as_percent_of_the_mean_size": 29.5, "mean_absolute_difference_in_changes_between_members_as_percent_of_their_mean_size": 10.3}, "HSE06 against r²SCAN+rVV10": {"on_each_member's_sign": {"agree": 7, "disagree": 0}, "on_each_pair's_order": {"agree": 21, "disagree": 0}, "mean_difference": 1.44, "mean_absolute_difference_as_percent_of_the_mean_size": 0.7, "mean_absolute_difference_in_changes_between_members_as_percent_of_their_mean_size": 2.1}}}, {"quantity": "the wurtzite phase's gap, in eV", "methods_and_checks": ["DFT, from structures that the learned potential PET-MAD proposed. Each semilocal functional has its own relaxations, and any other method is a single point on those of r²SCAN+rVV10. The gap counts a defect's level. The nearest checks against measurements follow. The HSE06 gap, against AlScN, AlBN, AlYN and ZnMgO films: 12% off on 13 values (mark 10%); the changes are 39% off; 7 of 8 go the right way. This missed our marks."], "members": [{"member": "in quasi-random arrangement 1", "r²SCAN+rVV10": 3.36, "r²SCAN": 3.4, "PBEsol": 2.89, "LDA": 2.87, "HSE06": 4.14}, {"member": "in quasi-random arrangement 2", "r²SCAN+rVV10": 3.5, "r²SCAN": 3.53, "PBEsol": 2.92, "LDA": 3.09, "HSE06": 4.24}, {"member": "in quasi-random arrangement 3", "r²SCAN+rVV10": 3.38, "r²SCAN": 3.4, "PBEsol": 2.82, "LDA": 2.97, "HSE06": 4.13}, {"member": "in quasi-random arrangement 4", "r²SCAN+rVV10": 3.35, "r²SCAN": 3.4, "PBEsol": 2.92, "LDA": 2.87, "HSE06": 4.16}, {"member": "filling adjacent basal planes in turn", "r²SCAN+rVV10": 2.79, "r²SCAN": 2.84, "PBEsol": 2.29, "LDA": 2.41, "HSE06": 3.46}, {"member": "confined to every second basal plane", "r²SCAN+rVV10": 3.04, "r²SCAN": 3.08, "PBEsol": 2.5, "LDA": 2.66, "HSE06": 3.77}, {"member": "filling whole columns along c", "r²SCAN+rVV10": 3.46, "r²SCAN": 3.49, "PBEsol": 2.94, "LDA": 3.0, "HSE06": 4.24}], "agreement": {"margin": 0.03, "all methods": {"on_each_member's_sign": {"agree": 7, "disagree": 0}, "on_each_pair's_order": {"agree": 13, "disagree": 2, "too_close_to_tell": 6}}, "r²SCAN against r²SCAN+rVV10": {"on_each_member's_sign": {"agree": 7, "disagree": 0}, "on_each_pair's_order": {"agree": 18, "disagree": 0, "too_close_to_tell": 3}, "mean_difference": 0.0371, "mean_absolute_difference_as_percent_of_the_mean_size": 1.1, "mean_absolute_difference_in_changes_between_members_as_percent_of_their_mean_size": 4.7}, "PBEsol against r²SCAN+rVV10": {"on_each_member's_sign": {"agree": 7, "disagree": 0}, "on_each_pair's_order": {"agree": 14, "disagree": 0, "too_close_to_tell": 7}, "mean_difference": -0.514, "mean_absolute_difference_as_percent_of_the_mean_size": 15.7, "mean_absolute_difference_in_changes_between_members_as_percent_of_their_mean_size": 22.3}, "LDA against r²SCAN+rVV10": {"on_each_member's_sign": {"agree": 7, "disagree": 0}, "on_each_pair's_order": {"agree": 17, "disagree": 0, "too_close_to_tell": 4}, "mean_difference": -0.43, "mean_absolute_difference_as_percent_of_the_mean_size": 13.2, "mean_absolute_difference_in_changes_between_members_as_percent_of_their_mean_size": 19.3}, "HSE06 against r²SCAN+rVV10": {"on_each_member's_sign": {"agree": 7, "disagree": 0}, "on_each_pair's_order": {"agree": 17, "disagree": 0, "too_close_to_tell": 4}, "mean_difference": 0.751, "mean_absolute_difference_as_percent_of_the_mean_size": 23.0, "mean_absolute_difference_in_changes_between_members_as_percent_of_their_mean_size": 18.7}}}, {"quantity": "the barrier to uniform reversal by the layered hexagonal structure, in meV per formula unit", "methods_and_checks": ["DFT, from structures that the learned potential PET-MAD proposed. Each semilocal functional has its own relaxations, and any other method is a single point on those of r²SCAN+rVV10. A barrier is its top over the starting state, so it leaves out the larger climb from any lower structure on the way. Barriers have no measured values. The nearest checks against measurements follow, for r²SCAN+rVV10. The steepest slope of a uniform reversal's energy against its polarisation, in stress-free cells, against alloy films' coercive fields: 4.0 times as large on 9 values (mark 50%). This missed our marks. In clamped AlScN it's 6 times. Films switch by nuclei and moving walls. That slope's relative changes, against those of coercive fields: the changes are 39% off; 12 of 14 go the right way. This met our marks."], "members": [{"member": "in quasi-random arrangement 1", "r²SCAN+rVV10": 234.2, "r²SCAN": 241.8, "PBEsol": 188.7, "LDA": 190.7, "HSE06": 226.5}, {"member": "in quasi-random arrangement 2", "r²SCAN+rVV10": 208.2, "r²SCAN": 215.9, "PBEsol": 164.5, "LDA": 165.2, "HSE06": 201.4}, {"member": "in quasi-random arrangement 3", "r²SCAN+rVV10": 190.9, "r²SCAN": 196.2, "PBEsol": 150.0, "LDA": 150.2, "HSE06": 184.3}, {"member": "in quasi-random arrangement 4", "r²SCAN+rVV10": 224.3, "r²SCAN": 232.0, "PBEsol": 180.9, "LDA": 182.6, "HSE06": 217.0}, {"member": "filling adjacent basal planes in turn", "r²SCAN+rVV10": 317.2, "r²SCAN": 322.9, "PBEsol": 260.5, "LDA": 270.7, "HSE06": 293.9}, {"member": "confined to every second basal plane", "r²SCAN+rVV10": 202.2, "r²SCAN": 207.4, "PBEsol": 163.8, "LDA": 164.5, "HSE06": 190.8}, {"member": "filling whole columns along c", "r²SCAN+rVV10": 310.0, "r²SCAN": 316.9, "PBEsol": 256.2, "LDA": 263.4, "HSE06": 298.3}], "agreement": {"margin": 2.0, "all methods": {"on_each_member's_sign": {"agree": 7, "disagree": 0}, "on_each_pair's_order": {"agree": 19, "disagree": 1, "too_close_to_tell": 1}}, "r²SCAN against r²SCAN+rVV10": {"on_each_member's_sign": {"agree": 7, "disagree": 0}, "on_each_pair's_order": {"agree": 21, "disagree": 0}, "mean_difference": 6.59, "mean_absolute_difference_as_percent_of_the_mean_size": 2.7, "mean_absolute_difference_in_changes_between_members_as_percent_of_their_mean_size": 2.3}, "PBEsol against r²SCAN+rVV10": {"on_each_member's_sign": {"agree": 7, "disagree": 0}, "on_each_pair's_order": {"agree": 20, "disagree": 0, "too_close_to_tell": 1}, "mean_difference": -46.1, "mean_absolute_difference_as_percent_of_the_mean_size": 19.1, "mean_absolute_difference_in_changes_between_members_as_percent_of_their_mean_size": 13.3}, "LDA against r²SCAN+rVV10": {"on_each_member's_sign": {"agree": 7, "disagree": 0}, "on_each_pair's_order": {"agree": 20, "disagree": 0, "too_close_to_tell": 1}, "mean_difference": -42.8, "mean_absolute_difference_as_percent_of_the_mean_size": 17.8, "mean_absolute_difference_in_changes_between_members_as_percent_of_their_mean_size": 6.5}, "HSE06 against r²SCAN+rVV10": {"on_each_member's_sign": {"agree": 7, "disagree": 0}, "on_each_pair's_order": {"agree": 20, "disagree": 1}, "mean_difference": -10.7, "mean_absolute_difference_as_percent_of_the_mean_size": 4.4, "mean_absolute_difference_in_changes_between_members_as_percent_of_their_mean_size": 10.3}}}, {"quantity": "the barrier on the lowest free path found, in meV per formula unit", "methods_and_checks": ["DFT, from structures that the learned potential PET-MAD proposed. Each semilocal functional has its own relaxations, and any other method is a single point on those of r²SCAN+rVV10. A barrier is its top over the starting state, so it leaves out the larger climb from any lower structure on the way. On a free path the rows of atoms needn't reverse in step, so its barrier depends on the cell's size. The main method is r²SCAN+rVV10. The other methods have only the saddle that is highest in the main one. Barriers have no measured values. The nearest checks against measurements follow, for r²SCAN+rVV10. The steepest slope of a uniform reversal's energy against its polarisation, in stress-free cells, against alloy films' coercive fields: 4.0 times as large on 9 values (mark 50%). This missed our marks. In clamped AlScN it's 6 times. Films switch by nuclei and moving walls. That slope's relative changes, against those of coercive fields: the changes are 39% off; 12 of 14 go the right way. This met our marks."], "members": [{"member": "in quasi-random arrangement 1", "r²SCAN+rVV10": 58.4, "r²SCAN": 53.6, "PBEsol": 59.5, "LDA": 62.9, "HSE06": 52.9}, {"member": "in quasi-random arrangement 2", "r²SCAN+rVV10": 50.7, "r²SCAN": 47.5, "PBEsol": 50.7, "LDA": 53.3, "HSE06": 47.0}, {"member": "in quasi-random arrangement 3", "r²SCAN+rVV10": 33.5, "r²SCAN": 30.8, "PBEsol": 33.4, "LDA": 35.5, "HSE06": 29.7}, {"member": "in quasi-random arrangement 4", "r²SCAN+rVV10": 48.9, "r²SCAN": 46.0, "PBEsol": 47.8, "LDA": 50.4, "HSE06": 44.4}, {"member": "filling adjacent basal planes in turn", "r²SCAN+rVV10": 37.7, "r²SCAN": 36.7, "PBEsol": 35.2, "LDA": 37.0, "HSE06": 35.0}, {"member": "confined to every second basal plane", "r²SCAN+rVV10": 61.8, "r²SCAN": 58.7, "PBEsol": 60.6, "LDA": 63.3, "HSE06": 58.3}, {"member": "filling whole columns along c", "r²SCAN+rVV10": 78.6, "r²SCAN": 74.8, "PBEsol": 75.6, "LDA": 79.2, "HSE06": 74.0}], "agreement": {"margin": 2.0, "all methods": {"on_each_member's_sign": {"agree": 7, "disagree": 0}, "on_each_pair's_order": {"agree": 18, "disagree": 0, "too_close_to_tell": 3}}, "r²SCAN against r²SCAN+rVV10": {"on_each_member's_sign": {"agree": 7, "disagree": 0}, "on_each_pair's_order": {"agree": 20, "disagree": 0, "too_close_to_tell": 1}, "mean_difference": -3.07, "mean_absolute_difference_as_percent_of_the_mean_size": 5.8, "mean_absolute_difference_in_changes_between_members_as_percent_of_their_mean_size": 7.2}, "PBEsol against r²SCAN+rVV10": {"on_each_member's_sign": {"agree": 7, "disagree": 0}, "on_each_pair's_order": {"agree": 18, "disagree": 0, "too_close_to_tell": 3}, "mean_difference": -0.971, "mean_absolute_difference_as_percent_of_the_mean_size": 2.4, "mean_absolute_difference_in_changes_between_members_as_percent_of_their_mean_size": 9.5}, "LDA against r²SCAN+rVV10": {"on_each_member's_sign": {"agree": 7, "disagree": 0}, "on_each_pair's_order": {"agree": 18, "disagree": 0, "too_close_to_tell": 3}, "mean_difference": 1.71, "mean_absolute_difference_as_percent_of_the_mean_size": 3.6, "mean_absolute_difference_in_changes_between_members_as_percent_of_their_mean_size": 10.4}, "HSE06 against r²SCAN+rVV10": {"on_each_member's_sign": {"agree": 7, "disagree": 0}, "on_each_pair's_order": {"agree": 20, "disagree": 0, "too_close_to_tell": 1}, "mean_difference": -4.04, "mean_absolute_difference_as_percent_of_the_mean_size": 7.7, "mean_absolute_difference_in_changes_between_members_as_percent_of_their_mean_size": 5.9}}}, {"quantity": "the polarisation that reverses by the layered hexagonal structure, in μC/cm²", "methods_and_checks": ["DFT, from structures that the learned potential PET-MAD proposed. Each semilocal functional has its own relaxations, and any other method is a single point on those of r²SCAN+rVV10. The nearest checks against measurements follow, for r²SCAN+rVV10. The polarisation, against the remanent one of AlScN, AlBN, AlYN, AlGdN, GaScN and ZnMgO films: 7% off on 15 values (mark 10%); the changes are 37% off; 6 of 6 go the right way. This met our marks."], "members": [{"member": "in quasi-random arrangement 1", "r²SCAN+rVV10": 112.2, "r²SCAN": 112.2, "PBEsol": 111.0, "LDA": 112.5}, {"member": "in quasi-random arrangement 2", "r²SCAN+rVV10": 111.2, "r²SCAN": 111.2, "PBEsol": 110.1, "LDA": 111.6}, {"member": "in quasi-random arrangement 3", "r²SCAN+rVV10": 111.1, "r²SCAN": 111.2, "PBEsol": 109.8, "LDA": 111.3}, {"member": "in quasi-random arrangement 4", "r²SCAN+rVV10": 112.0, "r²SCAN": 112.0, "PBEsol": 110.8, "LDA": 112.3}, {"member": "filling adjacent basal planes in turn", "r²SCAN+rVV10": 120.8, "r²SCAN": 120.4, "PBEsol": 119.1, "LDA": 121.2}, {"member": "confined to every second basal plane", "r²SCAN+rVV10": 116.9, "r²SCAN": 116.7, "PBEsol": 115.5, "LDA": 117.2}, {"member": "filling whole columns along c", "r²SCAN+rVV10": 112.4, "r²SCAN": 112.2, "PBEsol": 111.3, "LDA": 112.9}], "agreement": {"margin": 0.3, "all methods": {"on_each_member's_sign": {"agree": 7, "disagree": 0}, "on_each_pair's_order": {"agree": 17, "disagree": 0, "too_close_to_tell": 4}}, "r²SCAN against r²SCAN+rVV10": {"on_each_member's_sign": {"agree": 7, "disagree": 0}, "on_each_pair's_order": {"agree": 17, "disagree": 0, "too_close_to_tell": 4}, "mean_difference": -0.1, "mean_absolute_difference_as_percent_of_the_mean_size": 0.1, "mean_absolute_difference_in_changes_between_members_as_percent_of_their_mean_size": 5.1}, "PBEsol against r²SCAN+rVV10": {"on_each_member's_sign": {"agree": 7, "disagree": 0}, "on_each_pair's_order": {"agree": 18, "disagree": 0, "too_close_to_tell": 3}, "mean_difference": -1.29, "mean_absolute_difference_as_percent_of_the_mean_size": 1.1, "mean_absolute_difference_in_changes_between_members_as_percent_of_their_mean_size": 6.1}, "LDA against r²SCAN+rVV10": {"on_each_member's_sign": {"agree": 7, "disagree": 0}, "on_each_pair's_order": {"agree": 18, "disagree": 0, "too_close_to_tell": 3}, "mean_difference": 0.343, "mean_absolute_difference_as_percent_of_the_mean_size": 0.3, "mean_absolute_difference_in_changes_between_members_as_percent_of_their_mean_size": 2.9}}}]}